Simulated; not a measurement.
{"material": "amorphous Zr₀.₇Zn₀.₃O₁.₇ on 4H-SiC", "family": "amorphous insulators on GaN and silicon carbide", "design": {"channel": "4H-SiC", "host": "Zr", "guest": "Zn", "share": 0.3, "nitrogen": 0}, "what": "one periodic stack of amorphous Zr₀.₇Zn₀.₃O₁.₇ and 4H-SiC(0001), with two interfaces", "formula": "Zn11Zr26C120H24O75Si120", "method": "Quenched from the melt with the learned potential PET-MAD, and partly relaxed in r²SCAN with the channel's inner planes held. The barriers use this stack's line-up, HSE06 edges for the channel, and dielectric-dependent PBE0 edges for the vibrating glass. The channel is two mirrored halves, whose backs are capped with hydrogen and face each other across a gap.", "check_against_measurements": {"summary": "Barriers for holes were compared with 18 photoemission values from three groups, mostly of simple oxides on GaN. A change of insulator within one group's values was 0.63 eV off, against 1.03 eV for predicting no change, but among the metal oxides alone it was hardly better than predicting no change. Barriers for electrons failed the same check (1.6 eV off, no better than no change), and oxynitrides, the interface's own dipole and the other properties are unchecked.", "properties": {"barrier for holes": {"bar": "missed, with an error in a change of 0.63 eV, where 0.5 was allowed and predicting no change gives 1.03", "least_change_taken_as_resolved": "0.65 eV"}}, "failed": {"barrier for electrons": "an error in a change of 1.63 eV, against a bar of 0.50 and 1.60 for predicting no change"}}, "known_limit": "Against 12 measured cases on GaN and SiC, ten of this method's conduction edges were within about 0.8 eV, as often high as low. MgO's was about 3 eV too low, and that of an oxide of Al and Ti 1.5 eV too high. So a change in the barrier for electrons between insulators was no better than predicting none.", "caveats": ["By our own rule, a cell is partly crystallised if its cations' strongest Bragg peak is over half a perfect crystal's. Glassy ones have 0.15 to 0.4 of it, and some lie between.", "The hybrid's gaps of these glasses can miss those of real films by about 2 eV either way. Silica's is 9.9 eV against a measured 8.9 (Afanas'ev and Stesmans, 2000), and MgO's barriers on GaN are 2.3 eV for holes and 0.1 for electrons, against a measured 1.2 and 2.8 (Supardan and colleagues, 2019)."], "quench_ps": 13.8, "partly_crystallised": false, "strongest_bragg_peak_of_the_cations": 0.354, "barriers_ev": {"electrons": 0.054, "holes": 2.298}, "r2scan_gap_at_one_k_point_ev": 2.721, "largest_force_left_ev_angstrom": 0.215, "structure_from_learned_potential": {"lattice_angstrom": [[9.228, 5.328, 0.0], [-9.228, 5.328, 0.0], [0.0, 0.0, 44.038]], "sites_fractional": [["Si", 0.9985, 0.5039, 0.623], ["Si", 0.1655, 0.8388, 0.6235], ["Si", 0.9975, 0.0039, 0.6217], ["Si", 0.1649, 0.3363, 0.6217], ["Si", 0.3325, 0.6716, 0.6235], ["Si", 0.3311, 0.1691, 0.622], ["Si", 0.4966, 0.504, 0.6211], ["Si", 0.6641, 0.8367, 0.622], ["Si", 0.4979, 0.0029, 0.6231], ["Si", 0.667, 0.3392, 0.623], ["Si", 0.8338, 0.67, 0.6226], ["Si", 0.8304, 0.1675, 0.6235], ["C", 0.1643, 0.6707, 0.609], ["C", 0.332, 0.0031, 0.6083], ["C", 0.1655, 0.1695, 0.608], ["C", 0.3301, 0.5033, 0.6077], ["C", 0.498, 0.8369, 0.6082], ["C", 0.4987, 0.3352, 0.6082], ["C", 0.6667, 0.6699, 0.6084], ["C", 0.832, 0.0031, 0.6077], ["C", 0.6653, 0.1705, 0.6092], ["C", 0.8328, 0.503, 0.6082], ["C", 0.9989, 0.8372, 0.6084], ["C", 0.9973, 0.3359, 0.6089], ["Si", 0.1662, 0.6674, 0.5658], ["Si", 0.3331, 0.0002, 0.5654], ["Si", 0.1666, 0.1671, 0.565], ["Si", 0.3325, 0.5007, 0.5651], ["Si", 0.4994, 0.8339, 0.5654], ["Si", 0.4998, 0.3331, 0.5652], ["Si", 0.6669, 0.6674, 0.5653], ["Si", 0.833, 0.0006, 0.5651], ["Si", 0.6664, 0.1673, 0.5657], ["Si", 0.8333, 0.5004, 0.5653], ["Si", 0.9998, 0.8338, 0.5654], ["Si", 0.9994, 0.3339, 0.5656], ["C", 0.1667, 0.5, 0.5509], ["C", 0.3333, 0.8333, 0.5509], ["C", 0.1667, 1.0, 0.5509], ["C", 0.3333, 0.3333, 0.5509], ["C", 0.5, 0.6667, 0.5509], ["C", 0.5, 0.1667, 0.5509], ["C", 0.6667, 0.5, 0.5509], ["C", 0.8333, 0.8333, 0.5509], ["C", 0.6667, 1.0, 0.5509], ["C", 0.8333, 0.3333, 0.5509], ["C", 0.0, 0.6667, 0.5509], ["C", 0.0, 0.1667, 0.5509], ["Si", 0.1667, 0.5, 0.5079], ["Si", 0.3333, 0.8333, 0.5079], ["Si", 0.1667, 1.0, 0.5079], ["Si", 0.3333, 0.3333, 0.5079], ["Si", 0.5, 0.6667, 0.5079], ["Si", 0.5, 0.1667, 0.5079], ["Si", 0.6667, 0.5, 0.5079], ["Si", 0.8333, 0.8333, 0.5079], ["Si", 0.6667, 1.0, 0.5079], ["Si", 0.8333, 0.3333, 0.5079], ["Si", 0.0, 0.6667, 0.5079], ["Si", 0.0, 0.1667, 0.5079], ["C", 0.1667, 0.6667, 0.4936], ["C", 0.3333, 0.0, 0.4936], ["C", 0.1667, 0.1667, 0.4936], ["C", 0.3333, 0.5, 0.4936], ["C", 0.5, 0.8333, 0.4936], ["C", 0.5, 0.3333, 0.4936], ["C", 0.6667, 0.6667, 0.4936], ["C", 0.8333, 0.0, 0.4936], ["C", 0.6667, 0.1667, 0.4936], ["C", 0.8333, 0.5, 0.4936], ["C", 0.0, 0.8333, 0.4936], ["C", 0.0, 0.3333, 0.4936], ["Si", 0.1667, 0.6667, 0.4507], ["Si", 0.3333, 0.0, 0.4507], ["Si", 0.1667, 0.1667, 0.4507], ["Si", 0.3333, 0.5, 0.4507], ["Si", 0.5, 0.8333, 0.4507], ["Si", 0.5, 0.3333, 0.4507], ["Si", 0.6667, 0.6667, 0.4507], ["Si", 0.8333, 0.0, 0.4507], ["Si", 0.6667, 0.1667, 0.4507], ["Si", 0.8333, 0.5, 0.4507], ["Si", 0.0, 0.8333, 0.4507], ["Si", 0.0, 0.3333, 0.4507], ["C", 1.0, 0.5, 0.4366], ["C", 0.1667, 0.8333, 0.4366], ["C", 0.0, 0.0, 0.4366], ["C", 0.1667, 0.3333, 0.4366], ["C", 0.3333, 0.6667, 0.4366], ["C", 0.3333, 0.1667, 0.4366], ["C", 0.5, 0.5, 0.4366], ["C", 0.6667, 0.8333, 0.4366], ["C", 0.5, 1.0, 0.4366], ["C", 0.6667, 0.3333, 0.4366], ["C", 0.8333, 0.6667, 0.4366], ["C", 0.8333, 0.1667, 0.4366], ["Si", 1.0, 0.5, 0.3936], ["Si", 0.1667, 0.8333, 0.3936], ["Si", 0.0, 0.0, 0.3936], ["Si", 0.1667, 0.3333, 0.3936], ["Si", 0.3333, 0.6667, 0.3936], ["Si", 0.3333, 0.1667, 0.3936], ["Si", 0.5, 0.5, 0.3936], ["Si", 0.6667, 0.8333, 0.3936], ["Si", 0.5, 1.0, 0.3936], ["Si", 0.6667, 0.3333, 0.3936], ["Si", 0.8333, 0.6667, 0.3936], ["Si", 0.8333, 0.1667, 0.3936], ["C", 0.1667, 0.6667, 0.3793], ["C", 0.3333, 0.0, 0.3793], ["C", 0.1667, 0.1667, 0.3793], ["C", 0.3333, 0.5, 0.3793], ["C", 0.5, 0.8333, 0.3793], ["C", 0.5, 0.3333, 0.3793], ["C", 0.6667, 0.6667, 0.3793], ["C", 0.8333, 0.0, 0.3793], ["C", 0.6667, 0.1667, 0.3793], ["C", 0.8333, 0.5, 0.3793], ["C", 0.0, 0.8333, 0.3793], ["C", 0.0, 0.3333, 0.3793], ["H", 0.1667, 0.6667, 0.355], ["H", 0.3333, 0.0, 0.355], ["H", 0.1667, 0.1667, 0.355], ["H", 0.3333, 0.5, 0.355], ["H", 0.5, 0.8333, 0.355], ["H", 0.5, 0.3333, 0.355], ["H", 0.6667, 0.6667, 0.355], ["H", 0.8333, 0.0, 0.355], ["H", 0.6667, 0.1667, 0.355], ["H", 0.8333, 0.5, 0.355], ["H", 0.0, 0.8333, 0.355], ["H", 0.0, 0.3333, 0.355], ["Si", 0.0025, 0.5043, 0.9991], ["Si", 0.168, 0.8353, 0.0006], ["Si", 0.0018, 0.0002, 0.9992], ["Si", 0.1647, 0.3346, 0.999], ["Si", 0.3328, 0.6679, 0.9992], ["Si", 0.3356, 0.1682, 0.0001], ["Si", 0.4984, 0.4991, 0.9995], ["Si", 0.6685, 0.834, 0.9987], ["Si", 0.5009, 0.0014, 0.0003], ["Si", 0.6679, 0.3356, 0.0001], ["Si", 0.8356, 0.6704, 0.0008], ["Si", 0.8332, 0.1687, 0.9992], ["C", 0.1674, 0.6687, 0.0143], ["C", 0.334, 0.0013, 0.0144], ["C", 0.1672, 0.168, 0.0133], ["C", 0.3322, 0.5007, 0.0134], ["C", 0.5013, 0.8338, 0.0132], ["C", 0.5009, 0.3341, 0.0142], ["C", 0.6661, 0.6668, 0.0138], ["C", 0.8353, 0.0019, 0.0131], ["C", 0.6677, 0.1685, 0.0143], ["C", 0.835, 0.5021, 0.0137], ["C", 0.0021, 0.8361, 0.0147], ["C", 0.9995, 0.3358, 0.0135], ["Si", 0.1666, 0.6668, 0.0571], ["Si", 0.3334, 0.0002, 0.0572], ["Si", 0.1665, 0.1669, 0.0568], ["Si", 0.333, 0.5001, 0.0567], ["Si", 0.5003, 0.8332, 0.0567], ["Si", 0.5002, 0.3334, 0.0571], ["Si", 0.6662, 0.6666, 0.0569], ["Si", 0.8338, 0.0004, 0.0566], ["Si", 0.667, 0.167, 0.0571], ["Si", 0.8337, 0.5002, 0.057], ["Si", 0.0004, 0.8341, 0.0574], ["Si", 0.9999, 0.3339, 0.0567], ["C", 0.1667, 0.5, 0.0713], ["C", 0.3333, 0.8333, 0.0713], ["C", 0.1667, 1.0, 0.0713], ["C", 0.3333, 0.3333, 0.0713], ["C", 0.5, 0.6667, 0.0713], ["C", 0.5, 0.1667, 0.0713], ["C", 0.6667, 0.5, 0.0713], ["C", 0.8333, 0.8333, 0.0713], ["C", 0.6667, 1.0, 0.0713], ["C", 0.8333, 0.3333, 0.0713], ["C", 0.0, 0.6667, 0.0713], ["C", 0.0, 0.1667, 0.0713], ["Si", 0.1667, 0.5, 0.1143], ["Si", 0.3333, 0.8333, 0.1143], ["Si", 0.1667, 1.0, 0.1143], ["Si", 0.3333, 0.3333, 0.1143], ["Si", 0.5, 0.6667, 0.1143], ["Si", 0.5, 0.1667, 0.1143], ["Si", 0.6667, 0.5, 0.1143], ["Si", 0.8333, 0.8333, 0.1143], ["Si", 0.6667, 1.0, 0.1143], ["Si", 0.8333, 0.3333, 0.1143], ["Si", 0.0, 0.6667, 0.1143], ["Si", 0.0, 0.1667, 0.1143], ["C", 0.1667, 0.6667, 0.1287], ["C", 0.3333, 0.0, 0.1287], ["C", 0.1667, 0.1667, 0.1287], ["C", 0.3333, 0.5, 0.1287], ["C", 0.5, 0.8333, 0.1287], ["C", 0.5, 0.3333, 0.1287], ["C", 0.6667, 0.6667, 0.1287], ["C", 0.8333, 0.0, 0.1287], ["C", 0.6667, 0.1667, 0.1287], ["C", 0.8333, 0.5, 0.1287], ["C", 0.0, 0.8333, 0.1287], ["C", 0.0, 0.3333, 0.1287], ["Si", 0.1667, 0.6667, 0.1715], ["Si", 0.3333, 0.0, 0.1715], ["Si", 0.1667, 0.1667, 0.1715], ["Si", 0.3333, 0.5, 0.1715], ["Si", 0.5, 0.8333, 0.1715], ["Si", 0.5, 0.3333, 0.1715], ["Si", 0.6667, 0.6667, 0.1715], ["Si", 0.8333, 0.0, 0.1715], ["Si", 0.6667, 0.1667, 0.1715], ["Si", 0.8333, 0.5, 0.1715], ["Si", 0.0, 0.8333, 0.1715], ["Si", 0.0, 0.3333, 0.1715], ["C", 1.0, 0.5, 0.1857], ["C", 0.1667, 0.8333, 0.1857], ["C", 0.0, 0.0, 0.1857], ["C", 0.1667, 0.3333, 0.1857], ["C", 0.3333, 0.6667, 0.1857], ["C", 0.3333, 0.1667, 0.1857], ["C", 0.5, 0.5, 0.1857], ["C", 0.6667, 0.8333, 0.1857], ["C", 0.5, 1.0, 0.1857], ["C", 0.6667, 0.3333, 0.1857], ["C", 0.8333, 0.6667, 0.1857], ["C", 0.8333, 0.1667, 0.1857], ["Si", 1.0, 0.5, 0.2287], ["Si", 0.1667, 0.8333, 0.2287], ["Si", 0.0, 0.0, 0.2287], ["Si", 0.1667, 0.3333, 0.2287], ["Si", 0.3333, 0.6667, 0.2287], ["Si", 0.3333, 0.1667, 0.2287], ["Si", 0.5, 0.5, 0.2287], ["Si", 0.6667, 0.8333, 0.2287], ["Si", 0.5, 1.0, 0.2287], ["Si", 0.6667, 0.3333, 0.2287], ["Si", 0.8333, 0.6667, 0.2287], ["Si", 0.8333, 0.1667, 0.2287], ["C", 0.1667, 0.6667, 0.243], ["C", 0.3333, 0.0, 0.243], ["C", 0.1667, 0.1667, 0.243], ["C", 0.3333, 0.5, 0.243], ["C", 0.5, 0.8333, 0.243], ["C", 0.5, 0.3333, 0.243], ["C", 0.6667, 0.6667, 0.243], ["C", 0.8333, 0.0, 0.243], ["C", 0.6667, 0.1667, 0.243], ["C", 0.8333, 0.5, 0.243], ["C", 0.0, 0.8333, 0.243], ["C", 0.0, 0.3333, 0.243], ["H", 0.1667, 0.6667, 0.2673], ["H", 0.3333, 0.0, 0.2673], ["H", 0.1667, 0.1667, 0.2673], ["H", 0.3333, 0.5, 0.2673], ["H", 0.5, 0.8333, 0.2673], ["H", 0.5, 0.3333, 0.2673], ["H", 0.6667, 0.6667, 0.2673], ["H", 0.8333, 0.0, 0.2673], ["H", 0.6667, 0.1667, 0.2673], ["H", 0.8333, 0.5, 0.2673], ["H", 0.0, 0.8333, 0.2673], ["H", 0.0, 0.3333, 0.2673], ["Zn", 0.1772, 0.5133, 0.679], ["O", 0.8499, 0.6699, 0.6598], ["O", 0.0251, 0.0705, 0.8105], ["O", 0.1691, 0.8593, 0.6607], ["O", 0.5322, 0.5729, 0.8365], ["Zn", 0.6584, 0.0874, 0.7615], ["Zr", 0.983, 0.3356, 0.7453], ["O", 0.0094, 0.521, 0.9612], ["O", 0.9942, 0.5962, 0.903], ["O", 0.4123, 0.3741, 0.7759], ["O", 0.671, 0.3381, 0.9623], ["O", 0.6922, 0.4883, 0.7682], ["Zr", 0.9006, 0.3957, 0.8719], ["O", 0.0962, 0.3872, 0.8914], ["O", 0.8423, 0.3706, 0.7226], ["O", 0.5112, 0.6618, 0.7351], ["Zr", 0.3873, 0.0362, 0.8069], ["O", 0.2849, 0.8476, 0.7239], ["O", 0.2485, 0.8834, 0.9051], ["O", 0.001, 0.8643, 0.906], ["O", 0.6778, 0.7201, 0.7867], ["O", 0.02, 0.717, 0.789], ["O", 0.6712, 0.3599, 0.6608], ["Zr", 0.7339, 0.699, 0.7415], ["O", 0.5838, 0.01, 0.8999], ["Zr", 0.3412, 0.9976, 0.6904], ["O", 0.7589, 0.9282, 0.8304], ["O", 0.4855, 0.4823, 0.9627], ["O", 0.006, 0.9883, 0.961], ["O", 0.8208, 0.154, 0.6603], ["O", 0.6646, 0.516, 0.7108], ["Zn", 0.5309, 0.2954, 0.7525], ["Zr", 0.2299, 0.2341, 0.8058], ["Zr", 0.1314, 0.1729, 0.6914], ["O", 0.311, 0.612, 0.7758], ["Zr", 0.0452, 0.7562, 0.8707], ["O", 0.3294, 0.6801, 0.8352], ["Zr", 0.6714, 0.5886, 0.8725], ["O", 0.5087, 0.2276, 0.9086], ["O", 0.5989, 0.9695, 0.7237], ["Zn", 0.5832, 0.5075, 0.8008], ["O", 0.4873, 0.0054, 0.6603], ["Zn", 0.9769, 0.0685, 0.7601], ["O", 0.7151, 0.415, 0.8621], ["O", 0.3356, 0.1648, 0.9625], ["Zn", 0.8324, 0.5132, 0.9393], ["O", 0.848, 0.682, 0.9638], ["O", 0.8694, 0.7257, 0.8478], ["Zn", 0.8848, 0.1375, 0.8164], ["Zn", 0.8887, 0.8492, 0.8103], ["Zn", 0.5265, 0.2322, 0.8629], ["O", 0.5062, 0.0129, 0.9634], ["Zr", 0.1249, 0.8676, 0.7542], ["O", 0.8814, 0.0434, 0.911], ["Zr", 0.5562, 0.7692, 0.8176], ["O", 0.8518, 0.153, 0.7732], ["O", 0.0087, 0.4616, 0.7822], ["O", 0.3202, 0.336, 0.7104], ["O", 0.4706, 0.187, 0.7138], ["O", 0.1489, 0.3281, 0.9619], ["Zn", 0.9741, 0.8408, 0.686], ["O", 0.5054, 0.0506, 0.8447], ["Zr", 0.7373, 0.9861, 0.8758], ["Zr", 0.1629, 0.6463, 0.8059], ["Zr", 0.1837, 0.684, 0.9333], ["O", 0.9598, 0.1516, 0.7152], ["Zr", 0.8507, 0.5168, 0.6927], ["O", 0.3178, 0.6688, 0.9623], ["O", 0.3283, 0.1718, 0.6605], ["O", 0.7075, 0.5677, 0.9159], ["O", 0.9945, 0.5038, 0.6611], ["O", 0.2212, 0.8564, 0.8422], ["Zr", 0.0051, 0.2434, 0.9275], ["O", 0.2938, 0.6703, 0.8964], ["O", 0.8294, 0.1737, 0.9617], ["O", 0.1722, 0.8402, 0.9625], ["O", 0.0338, 0.5685, 0.8451], ["O", 0.1649, 0.4775, 0.7218], ["O", 0.5487, 0.1633, 0.7791], ["O", 0.489, 0.4973, 0.6576], ["Zr", 0.2925, 0.508, 0.8679], ["O", 0.1582, 0.329, 0.6593], ["Zr", 0.8107, 0.8091, 0.9317], ["O", 0.4375, 0.469, 0.8905], ["Zr", 0.3285, 0.4643, 0.7467], ["O", 0.8355, 0.2952, 0.913], ["O", 0.1408, 0.2823, 0.765], ["Zr", 0.4228, 0.7984, 0.7484], ["O", 0.5424, 0.8165, 0.8624], ["O", 0.6631, 0.8467, 0.6586], ["O", 0.211, 0.3741, 0.8328], ["O", 0.7207, 0.7879, 0.8904], ["O", 0.3282, 0.6713, 0.6599], ["Zn", 0.8737, 0.5252, 0.7763], ["Zr", 0.501, 0.3627, 0.6864], ["O", 0.2333, 0.0543, 0.7788], ["Zr", 0.7457, 0.9904, 0.6912], ["O", 0.2119, 0.1981, 0.9149], ["Zr", 0.391, 0.8698, 0.8723], ["O", 0.8421, 0.1991, 0.8536], ["O", 0.001, 0.0136, 0.6595], ["O", 0.9311, 0.8738, 0.7628], ["O", 0.3759, 0.2017, 0.8305], ["O", 0.5449, 0.8998, 0.7851], ["O", 0.9467, 0.6915, 0.722], ["Zr", 0.4255, 0.3466, 0.9279], ["O", 0.2853, 0.8404, 0.7805], ["Zr", 0.1749, 0.0063, 0.9316], ["Zr", 0.6361, 0.1595, 0.9337], ["O", 0.6826, 0.832, 0.9618], ["O", 0.1497, 0.0039, 0.7116], ["O", 0.8045, 0.8516, 0.7095]]}, "structure_after_r2scan": {"lattice_angstrom": [[9.228, 5.328, 0.0], [-9.228, 5.328, 0.0], [0.0, 0.0, 44.038]], "sites_fractional": [["Si", 0.0, 0.5002, 0.6229], ["Si", 0.166, 0.8351, 0.6232], ["Si", 0.9971, 0.9997, 0.6216], ["Si", 0.1654, 0.3322, 0.622], ["Si", 0.3327, 0.6679, 0.6237], ["Si", 0.3313, 0.1651, 0.6219], ["Si", 0.4972, 0.5007, 0.6215], ["Si", 0.6643, 0.833, 0.6219], ["Si", 0.4984, 0.9993, 0.6228], ["Si", 0.6681, 0.3354, 0.6226], ["Si", 0.8345, 0.6661, 0.6228], ["Si", 0.8307, 0.1636, 0.6238], ["C", 0.1652, 0.6677, 0.609], ["C", 0.3324, 0.0001, 0.6082], ["C", 0.1656, 0.1659, 0.6082], ["C", 0.3307, 0.5, 0.608], ["C", 0.4983, 0.8334, 0.6083], ["C", 0.4992, 0.3324, 0.6084], ["C", 0.667, 0.6666, 0.6087], ["C", 0.832, 0.9997, 0.6079], ["C", 0.666, 0.1672, 0.6092], ["C", 0.8338, 0.4998, 0.6083], ["C", 0.9991, 0.8339, 0.6085], ["C", 0.998, 0.3322, 0.6091], ["Si", 0.1663, 0.6669, 0.5657], ["Si", 0.3331, 0.9998, 0.5653], ["Si", 0.1666, 0.1665, 0.5651], ["Si", 0.3326, 0.5002, 0.5653], ["Si", 0.4993, 0.8332, 0.5654], ["Si", 0.4998, 0.3326, 0.5653], ["Si", 0.667, 0.6668, 0.5654], ["Si", 0.833, 0.0, 0.5652], ["Si", 0.6666, 0.1667, 0.5657], ["Si", 0.8336, 0.4999, 0.5653], ["Si", 0.9997, 0.8332, 0.5654], ["Si", 0.9994, 0.3331, 0.5656], ["C", 0.1667, 0.5, 0.5509], ["C", 0.3333, 0.8333, 0.5509], ["C", 0.1667, 1.0, 0.5509], ["C", 0.3333, 0.3333, 0.5509], ["C", 0.5, 0.6667, 0.5509], ["C", 0.5, 0.1667, 0.5509], ["C", 0.6667, 0.5, 0.5509], ["C", 0.8333, 0.8333, 0.5509], ["C", 0.6667, 1.0, 0.5509], ["C", 0.8333, 0.3333, 0.5509], ["C", 0.0, 0.6667, 0.5509], ["C", 0.0, 0.1667, 0.5509], ["Si", 0.1667, 0.5, 0.5079], ["Si", 0.3333, 0.8333, 0.5079], ["Si", 0.1667, 1.0, 0.5079], ["Si", 0.3333, 0.3333, 0.5079], ["Si", 0.5, 0.6667, 0.5079], ["Si", 0.5, 0.1667, 0.5079], ["Si", 0.6667, 0.5, 0.5079], ["Si", 0.8333, 0.8333, 0.5079], ["Si", 0.6667, 1.0, 0.5079], ["Si", 0.8333, 0.3333, 0.5079], ["Si", 0.0, 0.6667, 0.5079], ["Si", 0.0, 0.1667, 0.5079], ["C", 0.1667, 0.6667, 0.4936], ["C", 0.3333, 0.0, 0.4936], ["C", 0.1667, 0.1667, 0.4936], ["C", 0.3333, 0.5, 0.4936], ["C", 0.5, 0.8333, 0.4936], ["C", 0.5, 0.3333, 0.4936], ["C", 0.6667, 0.6667, 0.4936], ["C", 0.8333, 0.0, 0.4936], ["C", 0.6667, 0.1667, 0.4936], ["C", 0.8333, 0.5, 0.4936], ["C", 0.0, 0.8333, 0.4936], ["C", 0.0, 0.3333, 0.4936], ["Si", 0.1667, 0.6667, 0.4507], ["Si", 0.3333, 0.0, 0.4507], ["Si", 0.1667, 0.1667, 0.4507], ["Si", 0.3333, 0.5, 0.4507], ["Si", 0.5, 0.8333, 0.4507], ["Si", 0.5, 0.3333, 0.4507], ["Si", 0.6667, 0.6667, 0.4507], ["Si", 0.8333, 0.0, 0.4507], ["Si", 0.6667, 0.1667, 0.4507], ["Si", 0.8333, 0.5, 0.4507], ["Si", 0.0, 0.8333, 0.4507], ["Si", 0.0, 0.3333, 0.4507], ["C", 1.0, 0.5, 0.4366], ["C", 0.1667, 0.8333, 0.4366], ["C", 0.0, 0.0, 0.4366], ["C", 0.1667, 0.3333, 0.4366], ["C", 0.3333, 0.6667, 0.4366], ["C", 0.3333, 0.1667, 0.4366], ["C", 0.5, 0.5, 0.4366], ["C", 0.6667, 0.8333, 0.4366], ["C", 0.5, 1.0, 0.4366], ["C", 0.6667, 0.3333, 0.4366], ["C", 0.8333, 0.6667, 0.4366], ["C", 0.8333, 0.1667, 0.4366], ["Si", 1.0, 0.5, 0.3936], ["Si", 0.1667, 0.8333, 0.3936], ["Si", 0.0, 0.0, 0.3936], ["Si", 0.1667, 0.3333, 0.3936], ["Si", 0.3333, 0.6667, 0.3936], ["Si", 0.3333, 0.1667, 0.3936], ["Si", 0.5, 0.5, 0.3936], ["Si", 0.6667, 0.8333, 0.3936], ["Si", 0.5, 1.0, 0.3936], ["Si", 0.6667, 0.3333, 0.3936], ["Si", 0.8333, 0.6667, 0.3936], ["Si", 0.8333, 0.1667, 0.3936], ["C", 0.1667, 0.6667, 0.3793], ["C", 0.3333, 0.0, 0.3793], ["C", 0.1667, 0.1667, 0.3793], ["C", 0.3333, 0.5, 0.3793], ["C", 0.5, 0.8333, 0.3793], ["C", 0.5, 0.3333, 0.3793], ["C", 0.6667, 0.6667, 0.3793], ["C", 0.8333, 0.0, 0.3793], ["C", 0.6667, 0.1667, 0.3793], ["C", 0.8333, 0.5, 0.3793], ["C", 0.0, 0.8333, 0.3793], ["C", 0.0, 0.3333, 0.3793], ["H", 0.1667, 0.6667, 0.355], ["H", 0.3333, 0.0, 0.355], ["H", 0.1667, 0.1667, 0.355], ["H", 0.3333, 0.5, 0.355], ["H", 0.5, 0.8333, 0.355], ["H", 0.5, 0.3333, 0.355], ["H", 0.6667, 0.6667, 0.355], ["H", 0.8333, 0.0, 0.355], ["H", 0.6667, 0.1667, 0.355], ["H", 0.8333, 0.5, 0.355], ["H", 0.0, 0.8333, 0.355], ["H", 0.0, 0.3333, 0.355], ["Si", 0.0023, 0.502, 0.9993], ["Si", 0.1687, 0.8344, 0.9998], ["Si", 0.0046, 0.0026, 0.9991], ["Si", 0.1666, 0.3348, 0.0001], ["Si", 0.3337, 0.6666, 0.9998], ["Si", 0.3358, 0.1676, 0.0007], ["Si", 0.4991, 0.4984, 0.0001], ["Si", 0.6711, 0.8335, 0.9989], ["Si", 0.5001, 0.9984, 0.0007], ["Si", 0.6642, 0.3297, 0.9997], ["Si", 0.8345, 0.6667, 0.9992], ["Si", 0.8334, 0.1663, 0.9988], ["C", 0.1674, 0.6679, 0.0142], ["C", 0.3335, 0.9996, 0.0144], ["C", 0.1687, 0.1682, 0.0139], ["C", 0.3336, 0.5005, 0.014], ["C", 0.5026, 0.8322, 0.0134], ["C", 0.5011, 0.3331, 0.0146], ["C", 0.6675, 0.6656, 0.0136], ["C", 0.8368, 0.0015, 0.0134], ["C", 0.6674, 0.1658, 0.0142], ["C", 0.8332, 0.499, 0.0129], ["C", 0.0014, 0.834, 0.0134], ["C", 0.9994, 0.3342, 0.0136], ["Si", 0.1666, 0.6668, 0.0571], ["Si", 0.3331, 0.9997, 0.0572], ["Si", 0.1666, 0.1667, 0.057], ["Si", 0.3332, 0.5001, 0.057], ["Si", 0.5007, 0.8329, 0.0568], ["Si", 0.5002, 0.3332, 0.0572], ["Si", 0.6668, 0.6664, 0.0567], ["Si", 0.8341, 0.0004, 0.0566], ["Si", 0.6671, 0.1667, 0.057], ["Si", 0.8331, 0.4996, 0.0566], ["Si", 0.0001, 0.8335, 0.0568], ["Si", 0.9995, 0.3334, 0.0567], ["C", 0.1667, 0.5, 0.0713], ["C", 0.3333, 0.8333, 0.0713], ["C", 0.1667, 1.0, 0.0713], ["C", 0.3333, 0.3333, 0.0713], ["C", 0.5, 0.6667, 0.0713], ["C", 0.5, 0.1667, 0.0713], ["C", 0.6667, 0.5, 0.0713], ["C", 0.8333, 0.8333, 0.0713], ["C", 0.6667, 1.0, 0.0713], ["C", 0.8333, 0.3333, 0.0713], ["C", 0.0, 0.6667, 0.0713], ["C", 0.0, 0.1667, 0.0713], ["Si", 0.1667, 0.5, 0.1143], ["Si", 0.3333, 0.8333, 0.1143], ["Si", 0.1667, 1.0, 0.1143], ["Si", 0.3333, 0.3333, 0.1143], ["Si", 0.5, 0.6667, 0.1143], ["Si", 0.5, 0.1667, 0.1143], ["Si", 0.6667, 0.5, 0.1143], ["Si", 0.8333, 0.8333, 0.1143], ["Si", 0.6667, 1.0, 0.1143], ["Si", 0.8333, 0.3333, 0.1143], ["Si", 0.0, 0.6667, 0.1143], ["Si", 0.0, 0.1667, 0.1143], ["C", 0.1667, 0.6667, 0.1287], ["C", 0.3333, 0.0, 0.1287], ["C", 0.1667, 0.1667, 0.1287], ["C", 0.3333, 0.5, 0.1287], ["C", 0.5, 0.8333, 0.1287], ["C", 0.5, 0.3333, 0.1287], ["C", 0.6667, 0.6667, 0.1287], ["C", 0.8333, 0.0, 0.1287], ["C", 0.6667, 0.1667, 0.1287], ["C", 0.8333, 0.5, 0.1287], ["C", 0.0, 0.8333, 0.1287], ["C", 0.0, 0.3333, 0.1287], ["Si", 0.1667, 0.6667, 0.1715], ["Si", 0.3333, 0.0, 0.1715], ["Si", 0.1667, 0.1667, 0.1715], ["Si", 0.3333, 0.5, 0.1715], ["Si", 0.5, 0.8333, 0.1715], ["Si", 0.5, 0.3333, 0.1715], ["Si", 0.6667, 0.6667, 0.1715], ["Si", 0.8333, 0.0, 0.1715], ["Si", 0.6667, 0.1667, 0.1715], ["Si", 0.8333, 0.5, 0.1715], ["Si", 0.0, 0.8333, 0.1715], ["Si", 0.0, 0.3333, 0.1715], ["C", 1.0, 0.5, 0.1857], ["C", 0.1667, 0.8333, 0.1857], ["C", 0.0, 0.0, 0.1857], ["C", 0.1667, 0.3333, 0.1857], ["C", 0.3333, 0.6667, 0.1857], ["C", 0.3333, 0.1667, 0.1857], ["C", 0.5, 0.5, 0.1857], ["C", 0.6667, 0.8333, 0.1857], ["C", 0.5, 1.0, 0.1857], ["C", 0.6667, 0.3333, 0.1857], ["C", 0.8333, 0.6667, 0.1857], ["C", 0.8333, 0.1667, 0.1857], ["Si", 1.0, 0.5, 0.2287], ["Si", 0.1667, 0.8333, 0.2287], ["Si", 0.0, 0.0, 0.2287], ["Si", 0.1667, 0.3333, 0.2287], ["Si", 0.3333, 0.6667, 0.2287], ["Si", 0.3333, 0.1667, 0.2287], ["Si", 0.5, 0.5, 0.2287], ["Si", 0.6667, 0.8333, 0.2287], ["Si", 0.5, 1.0, 0.2287], ["Si", 0.6667, 0.3333, 0.2287], ["Si", 0.8333, 0.6667, 0.2287], ["Si", 0.8333, 0.1667, 0.2287], ["C", 0.1667, 0.6667, 0.243], ["C", 0.3333, 0.0, 0.243], ["C", 0.1667, 0.1667, 0.243], ["C", 0.3333, 0.5, 0.243], ["C", 0.5, 0.8333, 0.243], ["C", 0.5, 0.3333, 0.243], ["C", 0.6667, 0.6667, 0.243], ["C", 0.8333, 0.0, 0.243], ["C", 0.6667, 0.1667, 0.243], ["C", 0.8333, 0.5, 0.243], ["C", 0.0, 0.8333, 0.243], ["C", 0.0, 0.3333, 0.243], ["H", 0.1667, 0.6667, 0.2673], ["H", 0.3333, 0.0, 0.2673], ["H", 0.1667, 0.1667, 0.2673], ["H", 0.3333, 0.5, 0.2673], ["H", 0.5, 0.8333, 0.2673], ["H", 0.5, 0.3333, 0.2673], ["H", 0.6667, 0.6667, 0.2673], ["H", 0.8333, 0.0, 0.2673], ["H", 0.6667, 0.1667, 0.2673], ["H", 0.8333, 0.5, 0.2673], ["H", 0.0, 0.8333, 0.2673], ["H", 0.0, 0.3333, 0.2673], ["Zn", 0.1838, 0.5056, 0.6798], ["O", 0.8515, 0.6621, 0.66], ["O", 0.0278, 0.0484, 0.8117], ["O", 0.1695, 0.8528, 0.6606], ["O", 0.5414, 0.5479, 0.8361], ["Zn", 0.6639, 0.0656, 0.7633], ["Zr", 0.99, 0.3212, 0.745], ["O", 0.009, 0.5183, 0.9615], ["O", 0.9909, 0.5887, 0.9026], ["O", 0.4168, 0.352, 0.7769], ["O", 0.656, 0.3197, 0.9619], ["O", 0.6972, 0.466, 0.7675], ["Zr", 0.8927, 0.3723, 0.8713], ["O", 0.0913, 0.3616, 0.8924], ["O", 0.8541, 0.3663, 0.7232], ["O", 0.5147, 0.6437, 0.7356], ["Zr", 0.3884, 0.0115, 0.8072], ["O", 0.2901, 0.8344, 0.7236], ["O", 0.2607, 0.8625, 0.904], ["O", 0.0298, 0.8747, 0.9062], ["O", 0.682, 0.6977, 0.7867], ["O", 0.0217, 0.6981, 0.7888], ["O", 0.6739, 0.3526, 0.6606], ["Zr", 0.7382, 0.6847, 0.7407], ["O", 0.5887, 0.9856, 0.8999], ["Zr", 0.3422, 0.9847, 0.6903], ["O", 0.758, 0.9038, 0.8304], ["O", 0.4884, 0.4831, 0.9633], ["O", 0.0162, 0.0051, 0.9608], ["O", 0.8223, 0.1476, 0.6608], ["O", 0.6674, 0.5024, 0.7108], ["Zn", 0.5372, 0.2739, 0.7522], ["Zr", 0.2321, 0.2106, 0.8065], ["Zr", 0.138, 0.163, 0.6908], ["O", 0.3228, 0.5957, 0.7777], ["Zr", 0.0487, 0.7464, 0.871], ["O", 0.333, 0.6579, 0.8363], ["Zr", 0.6679, 0.5632, 0.873], ["O", 0.4643, 0.1657, 0.91], ["O", 0.6042, 0.9522, 0.7247], ["Zn", 0.5931, 0.4842, 0.8005], ["O", 0.4882, 0.9997, 0.6601], ["Zn", 0.9814, 0.0531, 0.7599], ["O", 0.7069, 0.3868, 0.8595], ["O", 0.3409, 0.1672, 0.9632], ["Zn", 0.8308, 0.4883, 0.938], ["O", 0.8425, 0.6729, 0.9615], ["O", 0.8703, 0.7056, 0.8485], ["Zn", 0.8882, 0.1156, 0.8172], ["Zn", 0.8901, 0.8255, 0.8096], ["Zn", 0.5203, 0.2017, 0.8643], ["O", 0.5013, 0.0022, 0.9638], ["Zr", 0.1277, 0.8492, 0.754], ["O", 0.8771, 0.03, 0.9112], ["Zr", 0.5557, 0.7408, 0.8174], ["O", 0.8591, 0.1395, 0.774], ["O", 0.0177, 0.4458, 0.7823], ["O", 0.3242, 0.3241, 0.7108], ["O", 0.4744, 0.1758, 0.7132], ["O", 0.1555, 0.3328, 0.9631], ["Zn", 0.9779, 0.8322, 0.6856], ["O", 0.5076, 0.0224, 0.845], ["Zr", 0.7381, 0.957, 0.8756], ["Zr", 0.1647, 0.6272, 0.8069], ["Zr", 0.1836, 0.6711, 0.9337], ["O", 0.9664, 0.1402, 0.7157], ["Zr", 0.8535, 0.5057, 0.6919], ["O", 0.3202, 0.6669, 0.9628], ["O", 0.3275, 0.1644, 0.6606], ["O", 0.6681, 0.4818, 0.9142], ["O", 0.9983, 0.4975, 0.6612], ["O", 0.2242, 0.8313, 0.8416], ["Zr", 0.0402, 0.2199, 0.9278], ["O", 0.2892, 0.6437, 0.8974], ["O", 0.8283, 0.1649, 0.9612], ["O", 0.176, 0.8392, 0.9615], ["O", 0.0352, 0.5473, 0.8455], ["O", 0.1749, 0.4689, 0.7231], ["O", 0.549, 0.1397, 0.7795], ["O", 0.4905, 0.4912, 0.6582], ["Zr", 0.287, 0.4816, 0.8693], ["O", 0.1601, 0.3218, 0.6598], ["Zr", 0.8404, 0.8327, 0.9343], ["O", 0.4374, 0.452, 0.8909], ["Zr", 0.3349, 0.4464, 0.7483], ["O", 0.8165, 0.3005, 0.9126], ["O", 0.1456, 0.2646, 0.7657], ["Zr", 0.4254, 0.7798, 0.7483], ["O", 0.5466, 0.7803, 0.864], ["O", 0.664, 0.8405, 0.6588], ["O", 0.2131, 0.3509, 0.8335], ["O", 0.735, 0.7605, 0.8945], ["O", 0.3288, 0.6672, 0.6602], ["Zn", 0.8812, 0.5069, 0.7743], ["Zr", 0.5032, 0.3542, 0.6858], ["O", 0.2354, 0.0325, 0.7794], ["Zr", 0.7514, 0.9817, 0.6911], ["O", 0.2109, 0.1896, 0.9153], ["Zr", 0.394, 0.8396, 0.8719], ["O", 0.8416, 0.1739, 0.8548], ["O", 0.999, 0.0062, 0.6597], ["O", 0.9357, 0.8589, 0.7628], ["O", 0.3718, 0.1714, 0.8316], ["O", 0.5469, 0.8769, 0.7858], ["O", 0.95, 0.6788, 0.7219], ["Zr", 0.4609, 0.3512, 0.9296], ["O", 0.2866, 0.8182, 0.7802], ["Zr", 0.2228, 0.0124, 0.9286], ["Zr", 0.6403, 0.1365, 0.9336], ["O", 0.6932, 0.835, 0.9621], ["O", 0.1526, 0.9925, 0.7116], ["O", 0.8075, 0.8401, 0.7098]]}, "definitions": "The barrier for holes is the channel's valence edge less the insulator's, and that for electrons is the insulator's conduction edge less the channel's. By our own rule, the glass's valence edge passes over one filled level for every 20 anions, which in oxides usually puts it 0.2 to 0.7 eV under the highest, and with nitrogen can put it further. Its conduction edge passes over up to as many empty levels that are spread over fewer than ten atoms.", "run_times": ["r²SCAN and HSE06 on the channel's crystal (8 atoms): 8 s on 16 vCPUs (Intel Xeon).", "melt, quench and vibrations of the glass with PET-MAD, 6 runs (108 atoms): 2,171 to 2,923 s each on 4 vCPUs (AMD EPYC).", "r²SCAN relaxation of the glass in the DFT code, 6 runs (108 atoms): 255 to 839 s each on 16 vCPUs (Intel Xeon).", "levels of the glass in the DFT code, once with HSE06 and twice with dielectric-dependent PBE0, 6 runs (108 atoms): 360 to 700 s each on 16 vCPUs (Intel Xeon).", "melt and quench of the insulator on the channel with PET-MAD, 10 runs (280 atoms): 532 to 2,054 s each on 16 vCPUs (AMD EPYC, Intel Xeon).", "r²SCAN relaxation of the stack in the DFT code, 10 runs (376 atoms): 250 to 514 s each on 16 vCPUs (Intel Xeon)."]}